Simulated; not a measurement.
{"formula": "AcZnTaO5", "space_group": "C2/c", "property": "Bader charges", "method": {"name": "r²SCAN, with Bader's analysis of the density", "program": "our DFT code", "known_error": "In our tests on over 100 crystals, our DFT code's and VASP's mean charges of an element differed by 0.01 e in the median, and by about 0.3 e at most, in perchlorates, where our DFT code's match a calculation with all the electrons."}, "notes": ["A Bader charge is not an oxidation state: in a salt it's usually smaller, and in an alloy it also counts how the atoms share the space.", "Our own script averages the atoms' charges, and gives any maximum of the density on a bond between two like atoms of a non-metal or metalloid to those atoms.", "The values leave out spin–orbit coupling.", "The remaining notes are on the crystal's structure and ground state.", "In a wide-gap oxide of Ti, V, Nb, Ta, Mo or W, the gap in r²SCAN is typically 0 to 15% below the measured edge of absorption, by our tests."], "structure": {"cell": {"a": 6.77, "b": 9.482, "c": 7.482, "beta": 110.89}, "sites": [["Zn", "4e", 0, 0.3154, 0.25], ["Ac", "4e", 0, 0.6653, 0.25], ["Ta", "4a", 0, 0, 0], ["O", "4e", 0, 0.9366, 0.25], ["O", "8f", 0.0977, 0.1954, 0.0891], ["O", "8f", 0.1977, 0.4468, 0.4272]], "relaxed_in": "r²SCAN", "starting_structure": "a calculated one from the Alexandria database"}, "values": {"mean_charges_e": {"Zn": 1.31, "Ac": 2.35, "Ta": 3.03, "O": -1.34}, "mean_basin_volumes_Å3": {"Zn": 10.9, "Ac": 21.8, "Ta": 8.9, "O": 14.1}}, "ground_state": {"method": "r²SCAN", "program": "our DFT code", "energy_above_hull_meV_per_atom": 33, "magnetic_order": "none"}, "run_times": {"this_property": ["Our DFT code, r²SCAN single point with Bader charges (16 atoms, 180 k-points): 18 s on 16 vCPUs (Intel Xeon)."]}}